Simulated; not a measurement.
{"what": "Decomposition of Ti(CH3)Cl3 in the gas", "formula": "TiCH3Cl3", "about": "The first step by which one uncharged molecule falls into two, in the gas, which competes with atomic layer deposition. Routes of several steps, chains of radicals, reactions between molecules and those on surfaces weren't searched, and any of them can be far faster. The molecule is a precursor, a co-reactant or a possible by-product of a cycle that deposits a conductor, and may never have been made. Formulas show which atoms are joined, and no multiple bonds.", "method": {"program": "The DFT code, in Gaussian basis sets, with all electrons and scalar relativity (X2C), but for the values that are marked as in plane waves.", "search": "The learned potential OrbMol-v2 searched each species' shapes, conformers and spins. It also ranked the breaking of every bond outside a ring, and the usual eliminations, in which an atom or group moves through a ring of up to six to another that then leaves. It sought the saddles of up to six with low products. DFT followed the loss of each ligand from a metal, and what the potential found likeliest of the rest. Retro-ene steps, those that break two bonds of a ring, and most within one alkyl group weren't searched.", "structures": "The lowest few forms of each low spin, and the saddles, were relaxed in PBE0-D3(BJ), which also gave the harmonic vibrations. That used x2c-TZVPPall on C and H, and the energies' basis on other atoms.", "energies": "Single points on those structures, each with a search for lower electronic states, in x2c-TZVPPall (quadruple zeta from K on) with added diffuse functions, and with no counterpoise correction. Open shells are unrestricted, and so is a singlet where that lowers it. Each species has the spin that is lowest in ωB97M-V, which is the main method, and a saddle has the molecule's. ωB97M(2) is a double hybrid, which can fail badly for a partly filled d shell.", "CCSD(T)": "On restricted Hartree–Fock orbitals, in x2c-TZVPPall, plus MP2's change on going to x2c-QZVPPall with added diffuse functions. Hf to Hg instead have cc-pwCVTZ-PP and cc-pwCVQZ-PP, with core potentials. The valence is correlated, with any shells just under it. It isn't extrapolated to a complete basis.", "plane_waves": "Four functionals that are used on metals' surfaces are shown for comparison, and enter no rate. They are PAW single points on the same structures and spins, with 10 Å or more between periodic images, and cutoffs centred on 510 or 570 eV. RPBE has no dispersion, and optB88-vdW is close kin to rev-vdW-DF2, so their agreement shows little.", "thermal_terms": "An ideal gas of rigid rotors with unscaled harmonic vibrations, in one conformer. The entropy of modes under about 100 cm⁻¹ is damped by Grimme's formula. All the methods share these terms, and the spin–orbit shift.", "charges_and_bond_orders": "Intrinsic charges come from the DFT code's own form of intrinsic atomic orbitals, and bond orders are Wiberg–Mayer indices in similar orbitals.", "rates": "A channel with a saddle has transition-state theory's rate, with no tunnelling. One without is a rough ceiling, as no path was calculated: the equilibrium constant, times the rate at which its products would rejoin at every collision of hard spheres 5 Å across. That ceiling and kT/h cap every channel. A barrier to rejoining, a change of spin or the need to line up can make the real rate lower by powers of ten. Each is then slowed to 100 Pa of N2 by Lindemann and Hinshelwood's formula, with strong collisions and harmonic states. They're forward rates alone, and an error of 10 kJ/mol changes one 8-fold at 300 °C. The shared entropies' error can be tenfold too, and isn't in the spread."}, "check_against_measurements": "On 30 measured transition metals' bond enthalpies (nearly all to F, Cl or methyl, and none of them to Zr or Hf), ωB97M-V is off by a mean of 18 kJ/mol (4.8%), and passes the marks that were set beforehand. Against 5 measured rates of silanes' and aluminium alkyls' eliminations at high pressure, the rates were off by a mean factor of 18.1 in ωB97M-V, 19.8 in PBE0-D3(BJ) and 86.0 in r²SCAN-D4. As free-energy barriers, in ωB97M-V, 8 differences between them of over 0.2 eV (0.68 on average) were 29% off, and 100% had the right sign. So ωB97M-V missed our pass mark (tenfold, with differences under 50% off and 85% right in sign). No transition metal's rate was checked, nor the slowing at low pressure.", "searched": {"starts_of_the_molecule": 20, "channels_ranked_by_the_learned_potential": 6, "saddles_sought": 0, "saddles_that_it_found": 0}, "channels": [{"reaction": "Ti(CH3)Cl3 → TiCl3 + CH3", "how": "a ligand leaves the metal", "products_less_the_molecule": {"enthalpy_at_298_K_kJ_per_mol": {"ωB97M-V": 207.8, "PBE0-D3(BJ)": 213.1, "r²SCAN-D4": 226.3, "ωB97M(2)": 224.2, "CCSD(T)": 226.5}, "agreement": "They agree on its sign, and span 19 kJ/mol, or 9% of ωB97M-V's.", "the_same_in_plane_waves": {"rev-vdW-DF2": 251.5, "r²SCAN+rVV10": 227.7, "optB88-vdW": 246.3, "RPBE": 215.5}, "PBE0-D3(BJ)_entropy_at_298_K_and_1_bar_J_per_mol_K": 154}, "ceiling_on_the_forward_rate_at_300_°C": {"log10_per_s_in_100_Pa_of_N2": {"ωB97M-V": -1.9, "PBE0-D3(BJ)": -2.3, "r²SCAN-D4": -3.2, "ωB97M(2)": -3.1, "CCSD(T)": -3.2}, "in_ωB97M-V": {"at_high_pressure": {"log10_per_s": -1.0, "Arrhenius_energy_kJ_per_mol": 203, "log10_of_the_prefactor_per_s": 17.6}, "log10_of_the_share_of_10_Pa_of_this_reactant_that_this_step_alone_would_split_at_equilibrium": -3.5}}}, {"reaction": "Ti(CH3)Cl3 → Ti(CH3)Cl2 + Cl", "how": "a ligand leaves the metal", "products_less_the_molecule": {"enthalpy_at_298_K_kJ_per_mol": {"ωB97M-V": 393.4, "PBE0-D3(BJ)": 405.6, "r²SCAN-D4": 437.3, "ωB97M(2)": 413.4, "CCSD(T)": 413.5}, "agreement": "They agree on its sign, and span 44 kJ/mol, or 11% of ωB97M-V's.", "the_same_in_plane_waves": {"rev-vdW-DF2": 446.6, "r²SCAN+rVV10": 438.4, "optB88-vdW": 441.7, "RPBE": 409.1}, "spin–orbit_shift_within_those_kJ_per_mol (only degenerate radicals' and atoms' first-order lowering)": -3.7, "PBE0-D3(BJ)_entropy_at_298_K_and_1_bar_J_per_mol_K": 151}, "ceiling_on_the_forward_rate_at_300_°C": {"log10_per_s_in_100_Pa_of_N2": {"ωB97M-V": -18.3, "PBE0-D3(BJ)": -19.4, "r²SCAN-D4": -22.3, "ωB97M(2)": -20.1, "CCSD(T)": -20.1}, "in_ωB97M-V": {"at_high_pressure": {"log10_per_s": -18.3, "Arrhenius_energy_kJ_per_mol": 389, "log10_of_the_prefactor_per_s": 17.2}, "log10_of_the_share_of_10_Pa_of_this_reactant_that_this_step_alone_would_split_at_equilibrium": -12.0}}}], "these_channels_together": {"conditions": "10 Pa of the vapour in 100 Pa of N2. In ωB97M-V at 300 °C the fastest is Ti(CH3)Cl3 → TiCl3 + CH3, which has only a ceiling. It's for single molecules, with no oligomer counted.", "fastest_of_them_at_300_°C": "the same in every method", "log10_of_the_ceiling_on_the_forward_rate_per_s": {"100 °C": {"ωB97M-V": -11.1, "PBE0-D3(BJ)": -11.8, "r²SCAN-D4": -13.6, "ωB97M(2)": -13.3, "CCSD(T)": -13.6}, "200 °C": {"ωB97M-V": -5.4, "PBE0-D3(BJ)": -5.9, "r²SCAN-D4": -7.2, "ωB97M(2)": -7.0, "CCSD(T)": -7.2}, "300 °C": {"ωB97M-V": -1.9, "PBE0-D3(BJ)": -2.3, "r²SCAN-D4": -3.2, "ωB97M(2)": -3.1, "CCSD(T)": -3.2}, "400 °C": {"ωB97M-V": 0.3, "PBE0-D3(BJ)": 0.0, "r²SCAN-D4": -0.7, "ωB97M(2)": -0.6, "CCSD(T)": -0.7}}, "spread_across_methods_in_powers_of_ten": {"100 °C": 2.5, "200 °C": 1.8, "300 °C": 1.3, "400 °C": 1.0}, "°C_at_which_the_ceiling_on_the_forward_rate_reaches_0.01_per_s": {"ωB97M-V": 295, "PBE0-D3(BJ)": 310, "r²SCAN-D4": 345, "ωB97M(2)": 340, "CCSD(T)": 345}, "°C_at_which_Ti(CH3)Cl3 → TiCl3 + CH3_alone_would_split_1%_of_10_Pa_of_its_reactant_at_equilibrium": {"ωB97M-V": 405, "PBE0-D3(BJ)": 425, "r²SCAN-D4": 470, "ωB97M(2)": 460, "CCSD(T)": 470}}, "species": [{"species": "Ti(CH3)Cl3", "spin_in_ωB97M-V": "singlet", "in_PBE0-D3(BJ)": {"ligands": [{"ligand": "CH3", "count": 1, "distances_Å": {"Ti–C": [2.02]}, "summed_bond_order": 0.97, "intrinsic_charge_e": -0.23}, {"ligand": "Cl", "count": 3, "distances_Å": {"Ti–Cl": [2.177]}, "summed_bond_order": 1.03, "intrinsic_charge_e": -0.34}], "centre's_charge_e": {"intrinsic": 1.25, "Bader": 2.01}, "dipole_moment_D": 1.55, "highest_filled_level_eV": -8.95, "orbital_gap_eV": 5.88, "zero_point_energy_kJ_per_mol": 102.2, "entropy_at_298_K_J_per_mol_K": 374, "atoms_Å": "Ti 0.000 0.000 0.000; C -0.345 -0.586 -1.903; H -1.225 -0.056 -2.276; H -0.522 -1.664 -1.907; H 0.530 -0.342 -2.509; Cl 0.343 2.146 -0.126; Cl -1.808 -0.530 1.092; Cl 1.756 -1.125 0.626"}}, {"species": "TiCl3", "spin_in_ωB97M-V": "doublet", "spins_relaxed_in_DFT": ["doublet"], "in_PBE0-D3(BJ)": {"ligands": [{"ligand": "Cl", "count": 3, "distances_Å": {"Ti–Cl": [2.19]}, "summed_bond_order": 0.99, "intrinsic_charge_e": -0.4}], "centre's_charge_e": {"intrinsic": 1.18, "Bader": 1.81}, "atoms_Å": "Ti 0.000 0.000 0.000; Cl -1.000 1.921 0.327; Cl -0.706 -1.348 -1.575; Cl 1.697 -0.578 1.258"}}, {"species": "CH3", "spin_in_ωB97M-V": "doublet", "in_PBE0-D3(BJ)": {"bond_lengths_Å": {"C–H": [1.08]}, "atoms_Å": "C 0.000 0.000 0.000; H 0.208 0.568 0.894; H -0.318 -1.029 0.076; H 0.110 0.460 -0.970"}}, {"species": "Ti(CH3)Cl2", "spin_in_ωB97M-V": "doublet", "spins_relaxed_in_DFT": ["doublet"], "in_PBE0-D3(BJ)": {"ligands": [{"ligand": "CH3", "count": 1, "distances_Å": {"Ti–C": [2.054]}, "summed_bond_order": 0.89, "intrinsic_charge_e": -0.35}, {"ligand": "Cl", "count": 2, "distances_Å": {"Ti–Cl": [2.209]}, "summed_bond_order": 0.93, "intrinsic_charge_e": -0.44}], "centre's_charge_e": {"intrinsic": 1.23, "Bader": 1.76}, "atoms_Å": "Ti 0.000 0.000 0.000; C -1.222 1.314 -1.000; H -1.439 2.153 -0.327; H -2.167 0.835 -1.273; H -0.733 1.703 -1.897; Cl -1.032 -1.553 1.185; Cl 2.169 0.271 -0.324"}}, {"species": "Cl", "spin_in_ωB97M-V": "doublet"}], "relaxed_again_in_plane_waves": {"method": "From the same search, relaxed in rev-vdW-DF2 with the spin held, and with vibrations by finite differences. Its entropy is harmonic, at 1 bar, with softer modes raised to 50 cm⁻¹.", "species": [{"species": "Ti(CH3)Cl3", "in_rev-vdW-DF2": {"spin": "singlet", "entropy_at_298_K_J_per_mol_K": 379, "wavenumbers_cm⁻¹_(imaginary_as_negative)": "108 108 124 148 148 156 378 447 447 534 534 542 1099 1354 1354 2925 3025 3025"}}]}, "run_times": ["search over shapes, conformers and spins, with the learned potential OrbMol-v2, 4 runs (4 to 8 atoms): 14 to 39 s each on 4 vCPUs (AMD EPYC).", "rev-vdW-DF2 relaxations and vibrations in plane waves, in the DFT code (8 atoms): 857 s on 8 vCPUs (AMD EPYC).", "single points in four functionals in plane waves, in the DFT code, 6 runs (1 to 8 atoms): 67 to 276 s each on 8 vCPUs (AMD EPYC).", "PBE0-D3(BJ) relaxations and vibrations, in the DFT code, 5 runs (1 to 8 atoms): 5 to 610 s each on 4 vCPUs (AMD EPYC).", "single points in four functionals, with PBE0's charges and bond orders, in the DFT code, 5 runs (1 to 8 atoms): 4 to 181 s each on 4 vCPUs (AMD EPYC).", "survey of the ways to fall apart, with the learned potential OrbMol-v2 (8 atoms): 40 s on 4 vCPUs (AMD EPYC).", "CCSD(T) in a triple-zeta basis, and MP2 in a quadruple-zeta one, in the DFT code (8 atoms): 24 s on 16 vCPUs (AMD EPYC).", "CCSD(T) in a triple-zeta basis, and MP2 in a quadruple-zeta one, in the DFT code, 2 runs (4 to 7 atoms): 115 to 309 s each on 8 vCPUs (AMD EPYC).", "CCSD(T) in a triple-zeta basis, and MP2 in a quadruple-zeta one, in the DFT code, 2 runs (1 to 4 atoms): 3 to 4 s each on 4 vCPUs (AMD EPYC)."]}